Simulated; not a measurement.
{"property": "capture of carriers at a defect's level", "host": "α-quartz SiO₂", "formula": "SiO2", "space_group": "P3_221", "defect": "an interstitial C", "symbol": "C_i", "level": "(0/-1)", "series": ["Capture at the levels of C_i in α-quartz SiO₂", "Capture at the (0/-1) level of C_i in α-quartz SiO₂, alone and with a neighbouring defect", "Capture at the (0/-1) level of interstitials in α-quartz SiO₂", "Capture at the (0/-1) level of interstitial C, in several hosts"], "method": "Every value is calculated by DFT, and not measured, in our plane-wave PAW DFT code. Each is under its method's name: the screened hybrid HSE06; DD-r²SCAN, which is r²SCAN with a share of 1/ε∞ = 0.417 of unscreened exact exchange; the middle-range hybrid HISS; or plain r²SCAN, whose gap is too narrow. The cell has 144 sites, on r²SCAN's lattice, with one mean-value k-point and smooth cutoffs centred on 510 eV (HSE06 and HISS) and 540 eV (DD-r²SCAN and r²SCAN). Each charge's start came from a search of many sites, shapes and spins in r²SCAN and HSE06. HSE06 relaxed those starts. To find two states that a downhill path joins, one charge's structure is then given the other charge and relaxed. Each method relaxed both states at those spins, and followed each along the line through the minima, with closed shells kept unpolarised. Lower electronic states were searched for at both minima's structures, and not at the other points. The points take a looser SCF tolerance than the default, which moved a test's energy by under 0.2 meV. Where the carrier leaves its orbital on the defect, the difference of the two curves is extended as a straight line. Levels have Kumagai and Oba's correction (Phys. Rev. B 89, 195205), and count from that method's own band edges. The ions beyond the cell are added, as a second vibration that a point charge displaces, to the relaxation energies, Huang–Rhys factors, light, barriers and cross-sections. Cross-sections follow Alkauskas, Yan and Van de Walle (Phys. Rev. B 90, 075202), on each method's anharmonic curves. All take HSE06's electron–phonon coupling with the bands within 26 meV of the edge, uncorrected for the cell's charge, and a point charge's Sommerfeld factor at HSE06's harmonic mean mass. That analysis is by our own code. There is no spin–orbit coupling, dispersion term, vibrational entropy or narrowing of the gap by vibrations.", "lab_check": {"result": "This kind missed most of the marks that were set before it was compared with measurements. Only its levels passed. The figures are HSE06's, mostly for Si, Ge and GaN, and no gate oxide or silicon nitride was checked.", "levels": "Passed in HSE06 and DD-r²SCAN, and missed in the other two. 55 of 57 were found, and missed by 0.13 eV on average (10% of the gap), and by up to 0.67. DD-r²SCAN's missed by 0.13, HISS's by 0.18 and r²SCAN's by 0.28. Differences within a host missed by 0.14 eV, which is 90% of their mean size, though those over 0.2 eV had the right sign in 93% of pairs. The only three in oxides (Ga₂O₃ and ZnO) were all about 0.4 eV too shallow (34 to 71% of their depth). HSE06's gaps of GaN and AlN are 8% too narrow, and the other hybrids' 5 to 16% too wide. Oxides' gaps may be further off.", "relaxation_energies": "Missed. 20 were too large by 0.17 eV on average (53% of the measured mean), as an offset and not a factor, and the other hybrids' were larger still. In GaN about 0.07 eV of that comes from how the measured ones are defined. Changes within a host were good to 28%, and those over 0.1 eV had the right sign in 96% of pairs. Ten phonon energies were 37% too low, largely as they leave out the ions beyond the cell.", "light": "Missed. All 16 energies were too low, by 0.45 eV on average (17%; DD-r²SCAN's missed by 12% and HISS's by 11%) and by up to 1.3 in ZnO, though changes over 0.2 eV within a host all had the right sign. Ten widths in GaN were within 11% on average, but their order was unreliable.", "cross_sections": "Missed badly. 30 of 44 got a value. The 16 that release under three times their relaxation energy were off by a median factor of 10, and by up to 10⁵. The other 14 were off by a median factor of about 6,000, and by up to 10¹⁰ or more, nearly all too low, as were all 7 at attractive centres.", "barriers": "Missed. The cross-sections' own had a value for only 11, which missed by 0.02 eV on average, or as much as their size. Of the 16 classical barriers on the curves, 8 were under 0.1 eV, and the rest were 0.12 to 2.3 eV. So a high barrier or a small cross-section here doesn't show that the real capture is slow."}, "known_error": "A random sample, of 69 levels of 25 defects, was repeated in HSE06 in a cell about twice as large, at one k-point. In gaps over 2 eV the levels moved by 0.3% of the gap on average, the relaxation energies by 1.5% of their mean and the barriers by 5% of theirs. In narrower gaps those were 1.3%, 7% and 27%, the last mostly in a few cases. Cross-sections typically moved under twofold, but at worst by over 10⁵ (in Ge). By the later, fuller set of those repeats, about one in nine distances between the minima, and one in seven Huang–Rhys factors, moved by 10% or more. Searching 26 crossings in all coordinates changed their barriers by about 20% of their mean, and lowered 5 by over 0.1 eV. In a small cell, VASP's HSE06 repeated 172 sums of the two relaxation energies to 0.3% of their mean in the wider gaps, and to 0.5% in the narrower. In one more it ended in another electronic state, and was 55% higher. A barrier that rests on an extended curve is rough. Searching 47 defects again, with three times the random moves, found a state that was over 0.1 eV lower at 5 of their 154 stable charges (3%), all in oxides.", "definitions": "Q is the mass-weighted distance along the straight line from the higher charge's minimum (x = 0) to the lower's (x = 1). A charge's relaxation energy is its energy at the other's structure above its own minimum. Its phonon energy is from the cell's curvature along Q about that minimum, and its Huang–Rhys factor counts the phonons in its relaxation. A barrier on the curves is the least classical energy at which the two states meet, with the carrier at its band's edge. Tunnelling or a crossing off the line can make a real activation energy far lower, and a repulsive centre's field adds to it. Marcus's is (released − λ)²/4λ, for the mean relaxation energy λ, where the two are within twofold. A capture is inverted if it releases more than the final charge's relaxation energy. Light's energies are vertical ones, between the level and that band's edge. They're given where they lie in the gap and both charges keep the carrier on the defect, and don't show that it glows. A width is at half height, for a Gaussian. It takes one vibration along the line for all those in the cell, and so is narrower than they would give wherever soft and stiff ones both take part. A cross-section is for direct capture by many phonons alone, into one final structure, and is the coefficient over √(3kT/m), with the density-of-states mass. It leaves out capture through excited or hydrogen-like states, other vibrations, Auger capture and light, so a real one can be far larger. The carrier is taken to be in its band, though many oxides trap holes by themselves. A host's atom between the sites, with an empty site beside it, has sometimes just swung aside by about 1 Å, with its bonds whole. A small v is a vacancy.", "notes_with_values_in_HSE06_unless_they_name_another_method": ["Some of these results are doubtful; see the notes after them."], "band_gap_eV": {"HSE06": 7.82, "DD-r²SCAN": 10.58, "HISS": 8.97, "r²SCAN": 6.61}, "level_above_valence_band_eV": {"HSE06": 5.67, "DD-r²SCAN": 7.39, "HISS": 6.39, "r²SCAN": 4.73}, "distance_between_the_minima_u½Å": {"HSE06": 5.7, "DD-r²SCAN": 6.08, "HISS": 5.93, "r²SCAN": 5.55}, "longest_move_of_an_atom_Å": {"HSE06": 0.63, "DD-r²SCAN": 0.65, "HISS": 0.63, "r²SCAN": 0.62}, "part_of_each_relaxation_energy_from_ions_beyond_the_cell_eV": 0.33, "states": [{"charge": 0, "net_spin_μB": 0, "structure_in_HSE06": "One O lies between the sites, with 1 C at 1.22 Å, 4 Si at 2.55 to 2.99 Å and 7 O at 2.59 to 3.05 Å. One C lies on a 2-fold site of O, with 1 O at 1.22 Å and 2 Si at 1.87 Å. Those two atoms are 1.22 Å apart. Only an atom's twelve nearest neighbours are counted, and others may be as near as the last.", "relaxation_energy_eV": {"HSE06": 2.21, "DD-r²SCAN": 2.42, "HISS": 2.34, "r²SCAN": 2.14}, "phonon_energy_meV": {"HSE06": 24, "DD-r²SCAN": 24, "HISS": 24, "r²SCAN": 25}, "Huang_Rhys_factor": {"HSE06": 81.0, "DD-r²SCAN": 90.0, "HISS": 87.0, "r²SCAN": 76.0}}, {"charge": -1, "net_spin_μB": 1, "structure_in_HSE06": "One O lies between the sites, with 1 C at 1.33 Å, 1 Si at 1.84 Å and 1 O at 2.35 Å. One C lies 0.32 Å from a 2-fold site of O, with 1 O at 1.33 Å and 2 Si at 1.81 Å. Those two atoms are 1.33 Å apart.", "relaxation_energy_eV": {"HSE06": 1.68, "DD-r²SCAN": 1.73, "HISS": 1.75, "r²SCAN": 1.62}, "phonon_energy_meV": {"HSE06": 36, "DD-r²SCAN": 36, "HISS": 36, "r²SCAN": 36}, "Huang_Rhys_factor": {"HSE06": 40.0, "DD-r²SCAN": 41.0, "HISS": 42.0, "r²SCAN": 39.0}}], "electron_capture": {"reaction": "C_i(0) + e⁻ → C_i(-1)", "centre": "neutral", "energy_released_eV": {"HSE06": 2.15, "DD-r²SCAN": 3.19, "HISS": 2.58, "r²SCAN": 1.88}, "barrier_on_the_curves_eV": {"HSE06": 0.07, "r²SCAN": 0.02}, "Marcus's_barrier_eV": {"HSE06": 0.01, "DD-r²SCAN": 0.15, "HISS": 0.03, "r²SCAN": 0.0}, "emitted_light_eV": {"HSE06": 0.47, "DD-r²SCAN": 1.46, "HISS": 0.83, "r²SCAN": 0.26}, "its_width_at_0_K_eV": {"DD-r²SCAN": 0.54, "HISS": 0.55}, "absorbed_light_that_frees_the_carrier_eV": {"HSE06": 4.36, "DD-r²SCAN": 5.61, "HISS": 4.93, "r²SCAN": 4.02}, "direct_multiphonon_cross_section_at_300_K_cm²": {"HSE06": 1.1e-18, "DD-r²SCAN": 1.1e-22, "HISS": 9e-20, "r²SCAN": 2.8e-18}, "its_range_among_the_hybrids_in_decades": 4.0, "in_HSE06": {"coupling_eV_per_u½Å": 0.0003, "coupling_taken_at": "C_i(-1)", "Sommerfeld_factor_at_300_K": 1.0, "coefficient_at_300_K_cm³_per_s": 1.8e-11, "cross_section_cm²": {"150 K": 1.3e-18, "450 K": 1.1e-18}, "its_activation_energy_near_300_K_eV": 0.0}}, "hole_capture": {"reaction": "C_i(-1) + h⁺ → C_i(0)", "centre": "attractive", "energy_released_eV": {"HSE06": 5.67, "DD-r²SCAN": 7.39, "HISS": 6.39, "r²SCAN": 4.73}, "barrier_on_the_curves_eV": {"HSE06": "over 2.5", "DD-r²SCAN": "over 2.5", "HISS": "over 2.5"}, "Marcus's_barrier_eV": {"HSE06": 1.78, "DD-r²SCAN": "over 2.5", "HISS": 2.3, "r²SCAN": 1.08}, "emitted_light_eV": {"HSE06": 3.46, "DD-r²SCAN": 4.97, "HISS": 4.05, "r²SCAN": 2.59}, "its_width_at_0_K_eV": {"HSE06": 0.62, "DD-r²SCAN": 0.63, "HISS": 0.63, "r²SCAN": 0.61}, "absorbed_light_that_frees_the_carrier_eV": {"HSE06": 7.35, "DD-r²SCAN": 9.12, "HISS": 8.14, "r²SCAN": 6.35}, "doubts_on_the_cross_section": "An attractive centre often captures much faster through its hydrogen-like states.", "direct_multiphonon_cross_section_at_300_K_cm²": {"HSE06": "under 1e-24", "DD-r²SCAN": "under 1e-24", "HISS": "under 1e-24", "r²SCAN": 1.4e-23}, "in_HSE06": {"coupling_eV_per_u½Å": 0.012, "coupling_taken_at": "C_i(0)", "Sommerfeld_factor_at_300_K": 63.0}}, "agreement_between_methods": {"the_level_lies": {"in the gap's upper half": "HSE06, DD-r²SCAN, HISS and r²SCAN"}, "the_lower_barrier_on_the_curves_is": {"the electron's": "HSE06, DD-r²SCAN, HISS and r²SCAN"}, "the_electron's_capture_is": {"inverted": "HSE06, DD-r²SCAN, HISS and r²SCAN"}, "the_hole's_capture_is": {"inverted": "HSE06, DD-r²SCAN, HISS and r²SCAN"}, "range_of_λ_among_the_hybrids_as_percent_of_its_mean": 6}, "atoms_in_HSE06": {"orbital_that_takes_the_carrier": "By Löwdin's projections at x = 0.5 and one k-point, which can make like atoms differ, it has 51% on C1 (mostly p) and 29% on O1 (mostly p), and 0% on the half of the atoms that is furthest from the defect.", "bonds_and_near_distances_that_change_most_Å_from_0_to_-1": ["Si3–O1 2.793 → 1.838", "Si3–O3 1.618 → 1.744", "O1–C1 1.220 → 1.329", "Si2–C1 1.871 → 1.812", "Si1–C1 1.871 → 1.812", "Si3–O2 1.610 → 1.657"], "columns": "atom | place at x = 0, in Å from the defect's middle | move to x = 1, in Å | moments at x = 0 and 1, in μB | Bader charges likewise", "nearest_atoms": ["C1 | -0.36 -0.46 -0.16 | -0.09 0.19 0.28 | 0.00 0.48 | -0.35 -0.94", "O1 | 0.36 0.46 0.16 | -0.20 0.30 0.52 | 0.00 0.22 | -1.13 -1.33", "Si1 | 0.05 -2.12 0.60 | -0.03 0.19 0.06 | 0.00 0.08 | 3.24 3.23", "Si2 | -1.63 0.16 -1.39 | 0.12 0.07 0.12 | 0.00 0.08 | 3.24 3.23", "O2 | 1.56 2.09 1.80 | 0.10 0.06 0.04 | 0.00 0.00 | -1.67 -1.67", "Si3 | 0.05 2.17 2.35 | -0.01 -0.25 -0.25 | 0.00 0.02 | 3.35 3.35", "O3 | 0.02 3.28 3.53 | 0.03 -0.20 -0.12 | 0.00 0.00 | -1.67 -1.66"]}, "curves_in_HSE06": {"columns": "x | Q in u½Å | the cell's energy in eV above its own minimum, of C_i(0) | of C_i(-1). Brackets mark a point that the curve leaves out, as one charge's electrons are changing their state there or before it, and a dash one that wasn't obtained.", "points": ["-1.03 | -5.88 | 2.610 | –", "-0.77 | -4.36 | 1.408 | (3.877)", "-0.51 | -2.90 | 0.608 | 2.821", "-0.25 | -1.45 | 0.150 | 1.985", "0.00 | 0.00 | 0.000 | 1.351", "0.17 | 0.95 | 0.061 | 1.023", "0.33 | 1.90 | 0.235 | 0.744", "0.50 | 2.85 | 0.510 | 0.498", "0.67 | 3.80 | 0.871 | 0.275", "0.83 | 4.75 | 1.313 | 0.090", "1.00 | 5.70 | 1.875 | 0.000", "1.23 | 6.98 | 3.107 | 0.348", "1.28 | 7.31 | 3.609 | 0.626", "1.39 | 7.90 | 4.843 | 1.467", "1.47 | 8.39 | 6.384 | 2.687"]}, "host_crystal": {"primitive_cell_Å": ["4.9192 0.0000 0.0000", "-2.4596 4.2602 0.0000", "0.0000 0.0000 5.4160"], "supercell_matrix": [[-2, 1, 0], [-2, -3, 0], [2, 1, 2]], "nearest_image_Å": 13, "means_over_directions_in_r²SCAN": {"optical_permittivity": 2.4, "static_permittivity": 4.5, "mean_longitudinal_optical_phonon_meV": 124}, "masses_of_one_band_and_valley_in_HSE06": {"electron": {"density_of_states": 0.49, "harmonic_mean": 0.49}, "hole": {"density_of_states": 4.2, "harmonic_mean": 3.0}}}, "notes_on_the_results": {"notes_with_values_in_HSE06_unless_they_name_another_method": ["In HSE06, DD-r²SCAN, HISS and r²SCAN an atom moves by over 0.6 Å, so one straight vibration describes the change only roughly.", "A level that involves a strongly relaxed state can depend on the cell. "]}, "run_times": ["HSE06 relaxation and search for lower electronic states in our DFT code, 3 runs (145 atoms): 15 to 25 s each on one H100.", "HSE06 in our DFT code: both charges' relaxations, the points of both curves, and the searches for lower electronic states (145 atoms): 128 s on one H100.", "HSE06 relaxation of the perfect supercell, and band edges in the primitive cell, in our DFT code (144 atoms): 15 s on one H200.", "HSE06 electron–phonon couplings with the band edges in our DFT code (145 atoms): 110 s on one H100.", "DD-r²SCAN in our DFT code: both charges' relaxations, the points of both curves, and the searches for lower electronic states (145 atoms): 197 s on one H100.", "DD-r²SCAN relaxation of the perfect supercell, and band edges in the primitive cell, in our DFT code (144 atoms): 14 s on one H200.", "HISS in our DFT code: both charges' relaxations, the points of both curves, and the searches for lower electronic states (145 atoms): 179 s on one H100.", "HISS relaxation of the perfect supercell, and band edges in the primitive cell, in our DFT code (144 atoms): 24 s on one H200.", "r²SCAN in our DFT code: both charges' relaxations, the points of both curves, and the searches for lower electronic states (145 atoms): 608 s on 32 vCPUs (AMD EPYC 9755).", "r²SCAN relaxation of the perfect supercell, and band edges in the primitive cell, in our DFT code (144 atoms): 10 s on 32 vCPUs (AMD EPYC)."]}